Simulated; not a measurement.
{"series": "H beside an impurity on one Zn site of ZnO (at Zn55) in a stack of amorphous Al₂O₃ on ZnO(11-20), by the impurity", "what_changes": "the impurity", "about": "These values are gathered from the members' own records, and the series may have further members that aren't given here. A pair of members is compared in the methods that have both. The methods disagree on it if two put it in opposite orders, each by more than any stated margin, and it's otherwise too close to tell if one is within that margin. Signs are counted likewise. A percentage is null where the mean size is within the margin. Agreement between methods doesn't show that they're right.", "quantities": [{"quantity": "the binding energy against the free atoms or radicals, in eV, with the Fermi level at mid-gap in ZnO", "methods_and_checks": ["Plane-wave PAW DFT, with waves that fade out about a cutoff of 510 eV and end at 561, the one k-point (¼, ¼, ¼) and 0.01 eV of Gaussian smearing. The meta-GGA r²SCAN and the screened hybrid HSE06 each relaxed all the atoms, at a fixed lattice. The learned potential PET-MAD proposed the forms. Each defect is in its lowest held charge, and a group such as OH is whole unless a note says otherwise. A layer's band edges are calculated apart, in the same functional on a k-mesh, and lined up by the potential at its inner atoms. They are the bulk material's, and lack a thin layer's confinement, though a monolayer's are those of the lone sheet. A crystal's have r²SCAN's shift from spin–orbit coupling, which nothing else has, and a glass's lie in the tails of its bands. Against 10 measured activation energies of H₂'s reaction with dangling bonds and of the H's loss, with zero-point terms, HSE06 was 0.35 eV off on average (16% of their size). That missed our marks, but beat predicting no change between like cases. The others' mean misses were: HISS 0.36 eV (17%), r²SCAN 0.39 eV (18%). At the Si and Ge of a channel, its barriers counted from H₂ in the gas were on average 0.33 eV too low (21%), and its energies to free an H atom 0.48 eV too high (18%). Some of the measured barriers count from H₂ dissolved in the oxide, which could move that first error by 0.1 eV (6%) either way. Those are all in Si, SiGe, SiC or SiO₂, and no other material's, passivant's or step's energy was checked. r²SCAN's anharmonic X–H stretches were on average 2.6% from 12 measured ones, some of them on free surfaces. That failed our check, as it did no better between like cases than predicting no change. Against 10 measured levels of dangling bonds at Si and SiC under SiO₂, HSE06 was 0.58 eV off on average (28% of the gap). That failed our check, as it did no better between like cases than predicting no change. On Si its +1/0 levels were on average 0.31 eV too low (28%), and its 0/−1 levels 0.13 eV too high (12%). On SiC those of a C adatom over a second-layer C, which may not be the measured centre, were 2.01 eV too high (62%). Against 46 measured levels of main-group defects in bulk crystals, placed in the middle of such stacks' channels, HSE06 gave a value for 43, and was 0.13 eV off on average (7% of the gap). That missed our marks, but beat predicting no change between like cases. Against 24 measured levels of transition metals placed likewise, HSE06 was 0.18 eV off on average (13% of the gap). That passed our check. Against 9 measured levels in insulators, which are less surely assigned, HSE06 gave a value for 7, and was 0.54 eV off on average (8% of the insulator's calculated gap), mostly too low. That missed our marks, but beat predicting no change between like cases. Against 36 measured valence offsets at insulators, HSE06 was 0.73 eV off on average (36% of their size), mostly too low. That missed our marks, but beat predicting no change between like cases. HSE06's isotropic hyperfine couplings were a median of 22% from 9 measured ones. That missed our marks, but beat predicting no change between like cases. For amorphous Al₂O₃ on ZnO(11-20), the HSE06 barrier for holes from ZnO into amorphous Al₂O₃, as a mean over its interfaces, is 0.93 eV (85%) under the median of 2 laboratories' measurements. On amorphous Al₂O₃ on ZnO(11-20): The disorder of so small a cell leaves a built-in field of about 0.7 V/nm in the film, in HSE06, which shifts its levels with depth."], "members": [{"member": "Al", "note": "At mid-gap HSE06 has the charge +1 when bare, and +2 with the passivant. ", "HSE06": 3.08, "HISS": 3.18, "r²SCAN": 2.79}, {"member": "Si", "note": "At mid-gap HSE06 has the charge +2 when bare, and +3 with the passivant.", "HSE06": 2.72, "HISS": 2.8, "r²SCAN": 2.42}, {"member": "Sn", "note": "At mid-gap HSE06 has the charge +2 when bare, and +3 with the passivant. With the passivant: In charge +2 and +1 the atoms ended in different forms in HSE06 and r²SCAN, so part of their difference is one of structure.", "HSE06": 2.69, "HISS": 2.76, "r²SCAN": 2.44}], "agreement": {"margin": 0.05, "all methods": {"on_each_member's_sign": {"agree": 3, "disagree": 0}, "on_each_pair's_order": {"agree": 2, "disagree": 0, "too_close_to_tell": 1}}, "HISS against HSE06": {"on_each_member's_sign": {"agree": 3, "disagree": 0}, "on_each_pair's_order": {"agree": 2, "disagree": 0, "too_close_to_tell": 1}, "mean_difference": 0.0833, "mean_absolute_difference_as_percent_of_the_mean_size": 2.9, "mean_absolute_difference_in_changes_between_members_as_percent_of_their_mean_size": 7.7}, "r²SCAN against HSE06": {"on_each_member's_sign": {"agree": 3, "disagree": 0}, "on_each_pair's_order": {"agree": 2, "disagree": 0, "too_close_to_tell": 1}, "mean_difference": -0.28, "mean_absolute_difference_as_percent_of_the_mean_size": 9.9, "mean_absolute_difference_in_changes_between_members_as_percent_of_their_mean_size": 12.8}}}, {"quantity": "the energy that passivation takes up, in eV, with atoms exchanged with their elements and the Fermi level at mid-gap in ZnO", "methods_and_checks": ["Plane-wave PAW DFT, with waves that fade out about a cutoff of 510 eV and end at 561, the one k-point (¼, ¼, ¼) and 0.01 eV of Gaussian smearing. The meta-GGA r²SCAN and the screened hybrid HSE06 each relaxed all the atoms, at a fixed lattice. The learned potential PET-MAD proposed the forms. Each defect is in its lowest held charge, and a group such as OH is whole unless a note says otherwise. A layer's band edges are calculated apart, in the same functional on a k-mesh, and lined up by the potential at its inner atoms. They are the bulk material's, and lack a thin layer's confinement, though a monolayer's are those of the lone sheet. A crystal's have r²SCAN's shift from spin–orbit coupling, which nothing else has, and a glass's lie in the tails of its bands. Against 10 measured activation energies of H₂'s reaction with dangling bonds and of the H's loss, with zero-point terms, HSE06 was 0.35 eV off on average (16% of their size). That missed our marks, but beat predicting no change between like cases. The others' mean misses were: HISS 0.36 eV (17%), r²SCAN 0.39 eV (18%). At the Si and Ge of a channel, its barriers counted from H₂ in the gas were on average 0.33 eV too low (21%), and its energies to free an H atom 0.48 eV too high (18%). Some of the measured barriers count from H₂ dissolved in the oxide, which could move that first error by 0.1 eV (6%) either way. Those are all in Si, SiGe, SiC or SiO₂, and no other material's, passivant's or step's energy was checked. r²SCAN's anharmonic X–H stretches were on average 2.6% from 12 measured ones, some of them on free surfaces. That failed our check, as it did no better between like cases than predicting no change. Against 10 measured levels of dangling bonds at Si and SiC under SiO₂, HSE06 was 0.58 eV off on average (28% of the gap). That failed our check, as it did no better between like cases than predicting no change. On Si its +1/0 levels were on average 0.31 eV too low (28%), and its 0/−1 levels 0.13 eV too high (12%). On SiC those of a C adatom over a second-layer C, which may not be the measured centre, were 2.01 eV too high (62%). Against 46 measured levels of main-group defects in bulk crystals, placed in the middle of such stacks' channels, HSE06 gave a value for 43, and was 0.13 eV off on average (7% of the gap). That missed our marks, but beat predicting no change between like cases. Against 24 measured levels of transition metals placed likewise, HSE06 was 0.18 eV off on average (13% of the gap). That passed our check. Against 9 measured levels in insulators, which are less surely assigned, HSE06 gave a value for 7, and was 0.54 eV off on average (8% of the insulator's calculated gap), mostly too low. That missed our marks, but beat predicting no change between like cases. Against 36 measured valence offsets at insulators, HSE06 was 0.73 eV off on average (36% of their size), mostly too low. That missed our marks, but beat predicting no change between like cases. HSE06's isotropic hyperfine couplings were a median of 22% from 9 measured ones. That missed our marks, but beat predicting no change between like cases. For amorphous Al₂O₃ on ZnO(11-20), the HSE06 barrier for holes from ZnO into amorphous Al₂O₃, as a mean over its interfaces, is 0.93 eV (85%) under the median of 2 laboratories' measurements. On amorphous Al₂O₃ on ZnO(11-20): The disorder of so small a cell leaves a built-in field of about 0.7 V/nm in the film, in HSE06, which shifts its levels with depth."], "members": [{"member": "Al", "note": "At mid-gap HSE06 has the charge +1 when bare, and +2 with the passivant. ", "HSE06": -0.82, "HISS": -0.91, "r²SCAN": -0.45}, {"member": "Si", "note": "At mid-gap HSE06 has the charge +2 when bare, and +3 with the passivant.", "HSE06": -0.45, "HISS": -0.54, "r²SCAN": -0.08}, {"member": "Sn", "note": "At mid-gap HSE06 has the charge +2 when bare, and +3 with the passivant. With the passivant: In charge +2 and +1 the atoms ended in different forms in HSE06 and r²SCAN, so part of their difference is one of structure.", "r²SCAN": -0.1}]}]}